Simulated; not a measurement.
{"material": "amorphous As₄₈Ge₂₁Se₃₁", "family": "selector and phase-change alloys", "design": {"base": "As", "second": "Se", "second_percent": 31, "third": "Ge", "third_percent": 21, "fourth": null, "fourth_percent": 0}, "nominal_atomic_percent": {"As": 48.0, "Ge": 21.0, "Se": 31.0}, "method": "One cell of this glass, which learned potentials quenched from the melt and DFT then relaxed. One cell's values scatter about the glass's. The melts were cooled under a load, which was chosen to bring six trial glasses near their measured densities. So fast a quench leaves more disorder than a real glass has, and the composition may really crystallise or unmix. VASP then calculated the cells in r²SCAN+rVV10 at one k-point, without spin. A cell counts as relaxed if no force is over 0.15 eV/Å. A learned potential proposes how the ions follow a strain or a field, and directions in which it slides are pinned. That can leave one cell's modulus a fifth too high. The moduli are Voigt's averages, an upper bound. Neighbours are counted within 0.4 Å of the sum of their covalent radii but not across four-membered rings, and their means are over the atoms. The mean bond length averages each kind of bond's median. The formation energy is from the elements' crystals and molecules, whose runs had their own cutoff and k-meshes, with no correction. The electrons' responses are plain r²SCAN's. The spectrum is of independent electrons on a finer mesh, with the empty bands raised by HSE06's shift. Tauc's line is fitted where α is 100,000 to 400,000 per cm. The index is at 1550 nm, from that spectrum alone. The index leaves out the defects' absorption, below the Tauc gap or under 0.25 eV in r²SCAN. A nearly gapless cell's index can be a fifth from the others'.", "check_against_measurements": {"summary": "Against measurements on chalcogenide films and glasses, this method's mean error, and its root-mean-square error in a change, were: density 3% low and 4% (32 cases, and 1 with no value); Young's modulus 14% low and 20% (32 cases); index 7% high and 11% (18 cases); dielectric constant κ 4% high and 24% (8 cases, and 2 with no value); Tauc gap 22% low and 29% (27 cases). Over amorphous materials of all sorts, they were 1% high and 2% for 50 bond lengths, and 1% high and 13% for 53 coordination numbers. Between like materials the Tauc gap did no better than predicting no change. There were too few cases to judge dielectric constant κ. No formation energy or thermal conductivity was compared.", "properties": {"density": {"bar": "met", "least_change_taken_as_resolved": "10%"}, "Young's modulus": {"bar": "missed, with an error in a change of 20%, against a bar of 13% and 44% for predicting no change", "least_change_taken_as_resolved": "22%"}, "refractive index": {"bar": "missed, with an error in a change of 11%, against a bar of 3.5% and 22% for predicting no change", "least_change_taken_as_resolved": "13%"}, "mean bond length": {"bar": "missed, with an error in a change of 2.7% among films, against a bar of 2% and 22% for predicting no change", "least_change_taken_as_resolved": "4%"}, "mean coordination number": {"bar": "missed, with an error in a change of 13% (15% among films), against a bar of 10% and 69% for predicting no change", "least_change_taken_as_resolved": "17%"}}, "failed": {"Tauc gap, between like materials": "an error in a change of 29%, against a bar of 9% and 24% for predicting no change"}}, "atoms_in_the_cell": {"As": 48, "Ge": 21, "Se": 31}, "density_g_per_cm3": 4.496, "youngs_modulus_gpa": 23.083, "mean_coordination": 2.88, "mean_bond_length_angstrom": 2.45, "formation_energy_ev_per_atom": -0.016, "static_dielectric_constant": 11.0, "refractive_index": 3.113, "tauc_gap_ev": 1.339, "bulk_modulus_gpa": 17.437, "shear_modulus_gpa": 9.021, "electronic_dielectric_constant": 8.73, "hse06_gap_between_levels_at_gamma_ev": 1.067, "failures": [], "structure_from_the_learned_potential": {"cubic_cell_side_angstrom": 14.053, "positions_angstrom": {"As": [[6.742, 7.442, 1.05], [3.252, 2.06, 11.919], [1.567, 12.683, 4.294], [7.765, 12.372, 13.396], [9.122, 8.045, 5.238], [10.385, 6.043, 5.755], [5.841, 12.772, 0.771], [4.324, 2.508, 0.85], [3.763, 3.943, 3.518], [11.943, 7.173, 14.003], [7.738, 5.039, 10.965], [11.588, 3.205, 3.831], [10.07, 13.562, 9.074], [8.04, 9.065, 9.571], [3.194, 4.265, 10.795], [13.957, 6.462, 10.217], [3.069, 7.237, 0.918], [2.144, 8.764, 6.359], [5.948, 3.67, 2.31], [10.841, 7.426, 11.79], [1.489, 11.663, 10.668], [5.84, 6.314, 10.011], [4.838, 11.97, 5.618], [12.125, 11.72, 0.982], [2.994, 12.4, 2.364], [4.488, 10.773, 3.469], [11.892, 5.837, 3.837], [1.407, 6.545, 12.247], [8.388, 3.567, 7.808], [3.308, 0.38, 8.407], [0.606, 9.171, 2.754], [11.506, 13.883, 13.92], [10.361, 1.647, 10.412], [10.509, 12.549, 12.073], [5.55, 1.436, 11.436], [12.181, 12.804, 10.253], [5.028, 4.124, 9.084], [0.823, 4.442, 13.368], [3.529, 1.526, 3.017], [7.144, 8.703, 12.988], [7.272, 7.147, 8.101], [13.422, 8.812, 10.884], [9.1, 5.644, 8.925], [6.721, 13.295, 3.061], [1.761, 1.127, 10.174], [11.806, 5.339, 10.828], [14.015, 8.286, 13.265], [11.05, 10.399, 13.191]], "Ge": [[4.767, 13.534, 10.192], [10.574, 2.519, 8.12], [5.082, 3.934, 5.579], [9.173, 13.927, 0.604], [10.503, 9.456, 6.623], [13.123, 3.252, 1.914], [8.737, 10.234, 0.066], [8.589, 6.764, 12.505], [6.673, 10.672, 8.359], [10.564, 9.368, 3.495], [3.44, 10.645, 7.161], [1.719, 10.668, 1.164], [12.534, 4.968, 13.11], [8.752, 4.128, 5.354], [0.123, 10.127, 6.316], [0.156, 0.574, 3.725], [2.746, 9.096, 4.008], [5.895, 1.511, 3.535], [2.095, 12.295, 8.367], [13.3, 3.474, 5.543], [5.927, 0.968, 13.852]], "Se": [[0.189, 11.93, 13.869], [0.562, 1.439, 1.527], [10.559, 11.317, 5.234], [13.97, 12.268, 7.349], [4.916, 6.133, 13.975], [10.82, 0.446, 6.979], [9.069, 13.594, 2.936], [12.47, 3.94, 7.729], [3.581, 12.14, 11.754], [0.016, 5.623, 4.904], [1.031, 1.92, 5.528], [8.498, 5.842, 0.666], [12.674, 8.416, 6.783], [8.379, 9.787, 2.356], [1.246, 3.438, 9.638], [10.256, 9.669, 9.005], [1.597, 9.332, 10.096], [3.477, 9.49, 0.052], [6.875, 12.826, 9.352], [12.674, 1.053, 10.708], [4.66, 9.562, 8.862], [6.07, 1.777, 5.913], [3.86, 7.171, 3.24], [11.934, 0.341, 3.818], [11.38, 3.303, 0.266], [3.633, 4.769, 7.267], [6.753, 5.577, 5.236], [0.557, 5.135, 1.62], [13.76, 11.037, 4.013], [6.93, 10.856, 5.997], [8.108, 1.936, 0.05]]}}, "structure_relaxed_by_dft": {"cubic_cell_side_angstrom": 14.087, "positions_angstrom": {"As": [[6.708, 7.422, 1.12], [3.229, 2.09, 11.943], [1.551, 12.732, 4.28], [7.757, 12.341, 13.338], [9.212, 8.213, 5.266], [10.671, 6.344, 5.889], [5.868, 12.743, 0.727], [4.281, 2.474, 0.815], [3.87, 3.904, 3.485], [12.002, 7.164, 0.04], [7.845, 5.008, 11.026], [11.602, 3.232, 3.88], [10.114, 13.472, 9.034], [7.979, 9.061, 9.658], [3.192, 4.28, 10.753], [13.97, 6.507, 10.264], [3.007, 7.25, 0.902], [2.072, 8.835, 6.358], [6.017, 3.595, 2.217], [10.863, 7.501, 11.927], [1.456, 11.711, 10.707], [5.885, 6.25, 10.116], [4.826, 11.993, 5.62], [12.17, 11.877, 1.001], [2.995, 12.456, 2.324], [4.459, 10.798, 3.467], [11.971, 5.916, 3.838], [1.378, 6.502, 12.32], [8.446, 3.534, 7.915], [3.309, 0.386, 8.395], [0.575, 9.234, 2.698], [11.506, 13.873, 13.713], [10.451, 1.479, 10.436], [10.532, 12.35, 11.993], [5.535, 1.462, 11.436], [12.212, 12.626, 10.158], [5.122, 4.067, 9.12], [0.77, 4.386, 13.376], [3.561, 1.495, 3.029], [7.16, 8.677, 13.08], [7.23, 7.143, 8.187], [13.462, 8.85, 11.04], [9.16, 5.714, 8.987], [6.812, 13.206, 3.025], [1.761, 1.115, 10.171], [11.787, 5.441, 10.845], [14.079, 8.262, 13.402], [11.134, 10.356, 13.368]], "Ge": [[4.764, 13.583, 10.184], [10.693, 2.468, 8.182], [5.193, 3.839, 5.532], [9.172, 13.947, 0.442], [10.503, 9.619, 6.729], [13.051, 3.228, 1.898], [8.761, 10.253, 0.104], [8.63, 6.757, 12.599], [6.659, 10.672, 8.396], [10.598, 9.607, 3.573], [3.407, 10.676, 7.179], [1.718, 10.725, 1.126], [12.513, 4.976, 13.128], [8.854, 4.728, 5.852], [0.077, 10.25, 6.276], [0.147, 0.605, 3.748], [2.682, 9.145, 4.001], [5.974, 1.414, 3.435], [2.071, 12.335, 8.39], [13.362, 3.501, 5.568], [5.888, 0.915, 13.849]], "Se": [[0.181, 11.935, 13.83], [0.48, 1.42, 1.517], [10.561, 11.515, 5.384], [14.009, 12.409, 7.299], [4.899, 6.127, 14.081], [10.887, 0.441, 6.975], [9.149, 13.552, 2.78], [12.495, 3.987, 7.762], [3.529, 12.289, 11.798], [0.03, 5.664, 4.912], [1.054, 1.938, 5.552], [8.455, 5.804, 0.719], [12.693, 8.583, 6.968], [8.39, 9.853, 2.411], [1.269, 3.419, 9.568], [10.231, 9.611, 9.117], [1.62, 9.347, 10.238], [3.495, 9.502, 0.07], [6.879, 12.827, 9.382], [12.806, 0.854, 10.593], [4.616, 9.628, 8.929], [6.234, 1.739, 5.849], [3.736, 7.173, 3.235], [11.949, 0.439, 3.872], [11.29, 3.331, 0.265], [3.831, 4.768, 7.219], [6.886, 5.515, 4.932], [0.479, 5.109, 1.597], [13.752, 11.107, 3.951], [6.872, 10.763, 6.027], [8.075, 1.926, 14.048]]}}, "run_times": ["melt and quench on a learned NEP in LAMMPS, and an anneal on PET-MAD-S 1.6, 6 runs (100 atoms): 746 to 902 s each on 4 vCPUs (Intel Xeon).", "r²SCAN+rVV10 relaxation in VASP, 6 runs (100 atoms): 450 to 1,172 s each on 16 vCPUs (AMD EPYC, Intel Xeon).", "r²SCAN response to a field in VASP, with no result, 2 runs: 72 to 6,578 s each on 16 vCPUs (AMD EPYC, Intel Xeon).", "r²SCAN+rVV10 elastic constants in VASP, 6 runs (100 atoms): 652 to 1,337 s each on 16 vCPUs (AMD EPYC, Intel Xeon).", "HSE06 levels in VASP, 4 runs (100 atoms): 114 to 242 s each on 16 vCPUs (AMD EPYC, Intel Xeon).", "r²SCAN optical spectrum in VASP, 4 runs (100 atoms): 353 to 614 s each on 16 vCPUs (AMD EPYC, Intel Xeon).", "r²SCAN response to a field in VASP, 2 runs (100 atoms): 2,448 to 4,085 s each on 16 vCPUs (AMD EPYC).", "r²SCAN+rVV10 force constants in VASP, 2 runs (100 atoms): 426 to 933 s each on 16 vCPUs (AMD EPYC, Intel Xeon)."]}